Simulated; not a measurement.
{"material": "amorphous Zr₆₈P₁₈Cu₁₄", "nominal_atomic_percent": {"Cu": 14.0, "P": 18.0, "Zr": 68.0}, "how_its_cells_were_made": "The learned potential PET-MAD-S 1.6 cooled 6 melts of about 100 atoms (starting temperature 2300 to 2600 K) at 25 to 29 K/ps, with its pressure corrected to DFT's, to 45% of their starting temperature, and then to 300 K in a few ps. VASP, in r²SCAN at one k-point, without spin, then relaxed each glass's atoms and volume at 0 K. So fast a quench leaves more disorder than a real glass has, and the composition may really crystallise or unmix.", "cell": "Number 2 of 6. One cell's values scatter about the glass's.", "atoms_in_the_cell": {"Cu": 14, "P": 18, "Zr": 68}, "structure": {"method": "A learned potential's quench, relaxed in r²SCAN by VASP.", "cubic_cell_side_angstrom": 12.529, "positions_angstrom": {"Cu": [[5.46, 8.27, 2.09], [2.44, 3.62, 2.17], [6.37, 5.26, 9.88], [7.82, 7.95, 0.64], [3.38, 0.58, 9.23], [6.85, 0.05, 3.19], [1.39, 1.48, 1.55], [1.33, 5.0, 3.84], [11.15, 7.0, 11.1], [2.18, 9.69, 6.12], [3.04, 5.83, 11.99], [0.39, 1.29, 11.84], [7.05, 10.11, 1.76], [8.7, 5.2, 8.64]], "P": [[1.91, 12.18, 2.86], [8.79, 12.46, 10.03], [10.93, 12.1, 6.17], [10.92, 9.65, 3.33], [12.19, 6.72, 6.28], [6.18, 2.18, 11.79], [11.63, 2.13, 3.92], [7.41, 8.46, 5.82], [3.86, 6.27, 6.65], [9.53, 3.53, 1.25], [6.55, 4.27, 4.54], [5.98, 1.82, 7.95], [9.84, 2.9, 8.19], [7.42, 12.03, 5.57], [0.44, 9.96, 8.28], [3.86, 8.88, 3.89], [10.22, 9.26, 10.64], [5.51, 9.62, 0.1]], "Zr": [[5.53, 4.29, 7.13], [9.29, 11.47, 2.02], [12.11, 9.41, 5.81], [6.11, 0.15, 10.02], [1.79, 4.61, 6.86], [3.2, 6.56, 2.24], [12.06, 4.1, 2.12], [8.54, 0.68, 7.49], [7.92, 10.35, 11.6], [4.41, 3.28, 9.98], [11.59, 7.08, 3.51], [5.65, 6.9, 12.03], [0.39, 9.18, 10.74], [9.88, 6.2, 0.95], [8.52, 7.23, 10.47], [8.52, 3.71, 6.18], [7.11, 2.65, 2.35], [8.62, 1.31, 12.3], [11.44, 4.43, 5.14], [10.87, 9.01, 0.75], [7.6, 4.48, 12.19], [8.47, 8.16, 3.24], [9.31, 10.29, 5.38], [6.02, 1.73, 5.24], [1.64, 7.62, 7.91], [3.88, 10.72, 1.91], [7.74, 2.85, 9.65], [6.15, 10.24, 4.3], [1.28, 2.75, 9.17], [1.0, 11.31, 0.52], [3.43, 1.88, 6.91], [7.63, 10.04, 8.02], [0.94, 12.16, 9.93], [3.07, 8.48, 12.13], [9.29, 1.14, 4.42], [2.04, 7.21, 4.96], [3.45, 1.24, 11.97], [10.96, 1.54, 10.0], [3.9, 6.33, 9.37], [10.96, 8.04, 8.38], [1.26, 9.38, 2.94], [10.71, 11.15, 8.61], [3.02, 10.31, 8.72], [1.53, 3.58, 12.16], [0.93, 5.89, 10.25], [5.27, 11.85, 7.21], [1.63, 2.07, 4.42], [5.54, 9.04, 9.89], [6.05, 12.42, 0.7], [10.87, 4.17, 11.52], [3.75, 11.15, 11.35], [8.95, 5.02, 3.5], [4.67, 3.95, 0.57], [11.44, 4.96, 8.19], [6.28, 5.64, 2.21], [5.68, 6.88, 4.68], [11.76, 1.94, 6.72], [3.92, 4.28, 4.35], [12.02, 12.05, 3.79], [11.17, 1.43, 1.3], [10.8, 11.61, 11.78], [6.79, 6.92, 7.9], [4.7, 8.82, 6.72], [4.08, 1.33, 2.7], [9.47, 6.82, 6.1], [3.35, 11.66, 4.91], [1.11, 12.19, 6.95], [0.52, 6.82, 0.72]]}}, "density": {"method": "The volume that VASP's r²SCAN gave after the learned potential's quench.", "known_error": "Against 31 measured amorphous metals it was 3% high on average, and its root-mean-square error in a change was 9%.", "g_per_cm3": 6.46}, "resistivity": {"method": "Calculated by the Kubo–Greenwood formula, in r²SCAN without spin, by our plane-wave PAW DFT code, at 500 eV on a shifted 3×3×3 mesh. The formula's delta function is broadened to a half-width of 0.1 eV at 1/e of its height. The conductivity is averaged over the axes. The structure is VASP's relaxed one, with no thermal motion, so the temperature enters only by the Fermi function. Spin–orbit coupling, localisation beyond the cell, and a real sample's impurities, voids and surfaces are left out.", "known_error": "It narrowly missed our bar on 93 measured amorphous metals with under 40% of Mn, Fe and Co. It was about 10% low on average, and the root-mean-square error of the logarithm was 26% (32% among films), against 53% for one constant. By a split made afterwards, the 71 that are based on transition metals give 21% against 28%, with 83% of clearly different pairs in the right order, where our bar is 85%. All ten that measure over 300 µΩ cm came out at 0.4 to 0.7 of that. Only one of the 93 held nitrogen, and none was a boride or phosphide of an early transition metal.", "at_300_k_microohm_cm": 185.0, "at_other_broadenings_microohm_cm": {"0.05 eV": 195.0, "0.2 eV": 182.0, "0.4 eV": 180.0}, "notes_on_the_results": {"cautions": ["Among the checked alloys that were calculated at 100 to 200 µΩ cm, one constant did as well as this method (22%), so a small difference from another such alloy may not be real."]}}, "density_of_states": {"method": "Our sums over the same levels, in r²SCAN without spin, by our plane-wave PAW DFT code, each broadened by exp(−x²/s²) with s = 0.15 eV, and counting both spins.", "known_error": "It wasn't checked against measurements. A measured Sommerfeld coefficient is larger than the bare one, by the electrons' coupling to vibrations and spins.", "at_the_fermi_level_per_ev_and_atom": 0.83}, "run_times": ["r²SCAN ground state and Kubo–Greenwood sums in our DFT code (100 atoms): 352 s on 16 vCPUs (AMD EPYC)."]}